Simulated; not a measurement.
{"formula": "Pd5Cu4In", "space_group": "P4/mmm", "property": "relaxed structure and formation energy", "method": {"name": "r²SCAN", "program": "dft", "known_error": "On alloys and other crystals with few anions or none in our tests, it missed measured formation enthalpies by 0.05 eV per atom and volumes by 1.5% on average. Its competing phases and elements may have used any of our builds. Put on one zero, their energies agreed within 0.13 meV per atom in nine of ten, but about one magnetic run in fifty ended in another state."}, "notes": ["A learned potential took the relaxation's first steps, and DFT finished it. No distortion of lower symmetry was looked for, except any that an order of spins or orbitals brings, so the crystal may be unstable against one.", "The hull is built from a list of measured and predicted phases of these elements, in the same method. Most of those were relaxed by a learned potential and then loosely by DFT, which in a few left the potential's cell as it was.", "In our tests the cohesive energies of 22 transition metals missed by 0.4 eV per atom on average, and a compound carries its elements' errors in proportion.", "The states at the Fermi level are averaged over about 0.1 eV.", "A label such as Pd1 counts that element's sites, in the structure's order.", "The formation energy is relative to fcc Pd (ferromagnetic in r²SCAN, unlike the real metal; the moments lower that metal by about 10 meV per Pd atom), fcc Cu and tetragonal In.", "Our list of phases has no other structure of this formula, so none was compared."], "structure": {"cell": {"a": 3.076, "c": 14.809}, "sites": [["Pd", "1a", 0, 0, 0], ["Pd", "2g", 0, 0, 0.1921], ["Pd", "2g", 0, 0, 0.3863], ["Cu", "2h", 0.5, 0.5, 0.0954], ["Cu", "2h", 0.5, 0.5, 0.2854], ["In", "1d", 0.5, 0.5, 0.5]], "relaxed_in": "r²SCAN", "before_relaxation": {"source": "a calculated one from the Alexandria database", "space_group": "P4/mmm", "cell": {"a": 3.124, "c": 14.911}, "sites": [["Pd", "1a", 0, 0, 0], ["Pd", "2g", 0, 0, 0.1926], ["Pd", "2g", 0, 0, 0.387], ["Cu", "2h", 0.5, 0.5, 0.0957], ["Cu", "2h", 0.5, 0.5, 0.286], ["In", "1d", 0.5, 0.5, 0.5]]}}, "values": {"formation_energy_eV_per_atom": -0.234, "energy_above_hull_meV_per_atom": 33, "cohesive_energy_eV_per_atom": 4.08, "band_gap_eV": 0.0, "states_at_fermi_level_per_eV_per_atom": 0.25, "unenhanced_sommerfeld_coefficient_mJ_per_K2_per_mol_of_atoms": 0.58, "density_g_per_cm3": 10.68, "volume_Å3_per_atom": 14.02, "magnetic_order": "none", "dimensions_of_bonding": 3, "is_polar": false, "nearest_neighbours_Å": {"Pd–Cu": 2.58, "Pd–In": 2.75}, "neighbours": {"Pd1": "8 Cu at 2.59 Å and 6 Pd (2 at 2.84 and 4 at 3.08 Å)", "Pd2": "8 Cu (4 at 2.58 and 4 at 2.60 Å) and 6 Pd (1 at 2.84, 1 at 2.88 and 4 at 3.08 Å)", "Pd3": "4 Cu at 2.64 Å, 4 In at 2.75 Å and 5 Pd (1 at 2.88 and 4 at 3.08 Å)", "Cu1": "8 Pd (4 at 2.59 and 4 at 2.60 Å) and 2 Cu at 2.81 and 2.82 Å", "Cu2": "8 Pd (4 at 2.58 and 4 at 2.64 Å), 5 Cu (1 at 2.81 and 4 at 3.08 Å) and 1 In at 3.18 Å", "In": "8 Pd at 2.75 Å, 4 In at 3.08 Å and 2 Cu at 3.18 Å"}, "lowest_mixture_of_other_formulas": [{"formula": "Pd3In", "space_group": "I4/mmm", "share_of_atoms": 0.4, "formation_energy_eV_per_atom": -0.503, "structure_is_from": "the Materials Project"}, {"formula": "PdCu3", "space_group": "P4/mmm", "share_of_atoms": 0.32, "formation_energy_eV_per_atom": -0.102, "structure_is_from": "the Materials Project"}, {"formula": "Pd3Cu4", "space_group": "R-3", "share_of_atoms": 0.28, "formation_energy_eV_per_atom": -0.121, "structure_is_from": "Alexandria"}], "energy_above_that_mixture_meV_per_atom": 33}, "notes_on_the_results": {"notes": ["The relaxed crystal is itself among the listed phases, one from Alexandria.", "No lower state came from starting with parallel spins."]}, "run_times": {"relaxation_and_ground_state": ["The learned potential PET-MAD, first guess at the structure, which DFT may not use (10 atoms): 14 s on 4 vCPUs (Intel Xeon).", "r²SCAN single point, 5 runs (10 atoms): from 14 s (256 k-points, light settings) to 27 s (676 k-points) on 4 vCPUs (AMD EPYC), summing to 98 s.", "r²SCAN relaxation (10 atoms, 288 k-points, 6 steps): 33 s on 4 vCPUs (AMD EPYC).", "r²SCAN single point with band energies (10 atoms, 324 k-points, bands at 162 k-points): 11 s on 16 vCPUs (AMD EPYC).", "Together these used 13 vCPU-minutes."]}}